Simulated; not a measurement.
{"formula": "W(PO4)F", "space_group": "C2/c", "property": "surface energy and band edges", "of": {"face": "(1 1 -1)", "termination": "O, with P at 1.47 Å beneath it as cut"}, "method": {"name": "r²SCAN+U (U = 3 eV on W) on a slab, with HSE06 for the band edges that are marked so", "program": "dft", "known_error": "Magnets with a gap are untested, and on ten faces of other crystals ionisation energies were on average 0.8 eV too low in r²SCAN and 0.4 eV off in HSE06, and up to 1.7 and 1.1 too low. No slab in those tests had a U."}, "notes": ["The slab was started in the crystal's magnetic order, and no other was tried at the face.", "The band edges are the crystal's own, and leave out the face's states in the gap.", "The moments are sizes, for each element's outermost atoms, however deep those lie. Each is within a sphere whose radius is about 0.4 of its atom's shortest bond, so a change in that bond at the face changes the value by that alone.", "The cut isn't flat, but goes round some atoms.", "The cut breaks 5.2 W–O (1.99 Å) bonds per nm², for the two new faces together.", "In the slab's middle, the orbitals that have a U started from the crystal's own filling. Near its faces they went on from a thinner slab's, which had started from that too. The free atoms were slightly shaken. The outer ions' other fillings weren't searched, and one may lie lower.", "The slab is bare and stoichiometric. A learned potential (PET-OMat) chose its cut and starting positions, from which r²SCAN+U relaxed it, with its middle held. A reconstruction may have been missed.", "The values leave out spin–orbit coupling.", "The remaining notes are on the crystal's structure and ground state.", "The gap in r²SCAN+U may be too narrow, but a U on Mo or W can also open a gap in a crystal that is really a metal.", "The magnetic orders were compared without spin–orbit coupling, which is strong on W, and can change which is lowest.", "r²SCAN+U can choose the wrong magnetic order, or give one to a crystal that really has none."], "caution": "Some of these results are doubtful; see the notes after them.", "values": {"surface_energy_J_per_m2": 1.12, "ionisation_energy_eV": 9.47, "electron_affinity_eV": 7.18, "ionisation_energy_hse06_eV": 9.17, "electron_affinity_hse06_eV": 7.14, "gap_at_face_eV": 1.43, "filled_surface_states_above_valence_top_eV": 0.86, "tensile_surface_stress_averaged_over_directions_N_per_m": 0.3, "outer_atoms_move_out_from_slab_middle_A": {"O": 0.13}, "moment_within_spheres_of_topmost_atoms_μB": {"W": 0.87}, "their_moment_within_spheres_in_the_crystal_μB": {"W": 0.96}}, "structure": {"cell": {"a": 7.1, "b": 7.883, "c": 7.542, "beta": 116.7}, "sites": [["W", "4c", 0.25, 0.25, 0], ["P", "4e", 0, 0.0899, 0.25], ["O", "8f", 0.048, 0.203, 0.1107], ["O", "8f", 0.193, 0.0203, 0.875], ["F", "4e", 0, 0.6566, 0.25]], "relaxed_in": "r²SCAN+U (U = 3 eV on W)", "starting_structure": "a calculated one from the Alexandria database", "slab": {"atoms": 140, "thickness_A": 24.4, "surface_cell": {"a": 7.69, "b": 10.61, "gamma": 108.9}}}, "ground_state": {"method": "r²SCAN+U", "program": "dft", "energy_above_hull_meV_per_atom": 0, "magnetic_order": "antiferromagnetic"}, "notes_on_the_results": {"notes": ["In HSE06 the crystal and the slab may have their open shells in different states, so its band edges are less sure.", "The remaining notes are on the crystal's structure and ground state.", "The crystal's relaxation began in space group P-1 with 14 atoms in the primitive cell, and ended within 0.03 Å of the higher symmetry of space group C2/c.", "In rougher runs, whose k-points may differ, another magnetic order lies only 2.8 meV per W above the one that is given, and has a gap in r²SCAN+U that is about 0.3 eV narrower."]}, "run_times": {"this_property": ["The learned potential PET-OMat, first guess at the structure, which DFT may not use (28 atoms): 10 s on 4 vCPUs (Intel Xeon).", "The learned potential PET-OMat, screening and relaxations of candidate slabs, 4 runs: from 2.8 min (at most 96 atoms, 1 face) to 8.6 min (at most 200 atoms, 4 faces) on 16 vCPUs (Intel Xeon), summing to 24 min.", "r²SCAN+U relaxation in a fixed cell, 10 runs (spin-polarised): from 38 s (28 atoms, 30 k-points, 6 steps) to 9.5 min (84 atoms, 6 k-points, cell with vacuum, 16 steps) on 16 vCPUs, summing to 46 min.", "r²SCAN+U single point, 14 runs (spin-polarised): from 12 s (28 atoms, 30 k-points) to 2.9 min (140 atoms, 6 k-points, cell with vacuum) on 16 vCPUs (AMD EPYC), summing to 15 min.", "r²SCAN+U single point with band energies, 4 runs (spin-polarised): from 10 s (28 atoms, 3×3×3 k-mesh, bands at 1 k-point) to 6.9 min (140 atoms, 6 k-points, bands at 17 k-points, cell with vacuum) on 16 vCPUs (AMD EPYC), summing to 17 min.", "HSE06 single point with band energies, 2 runs (28 atoms, 3×3×3 k-mesh, bands at 2 k-points, spin-polarised): 64 to 67 s each on 16 vCPUs (AMD EPYC).", "PBEsol+U single point, 2 runs (28 atoms, 8 k-points, spin-polarised): 16 s each on 4 vCPUs (AMD EPYC).", "PBEsol+U search for the lowest filling of the orbitals (28 atoms, 8 k-points, spin-polarised, light settings): 1.7 min on 4 vCPUs (AMD EPYC).", "HSE06 single point, 2 runs (84 atoms, 4 k-points, spin-polarised, cell with vacuum): 76 to 80 min each on 32 vCPUs (AMD EPYC).", "HSE06 single point (56 atoms, 4 k-points, spin-polarised, cell with vacuum): 52 min on 16 vCPUs (AMD EPYC).", "Together these used 125 vCPU-hours.", "These runs were for 4 cuts of its faces together."]}}